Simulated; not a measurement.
{"formula": "La8Co2S", "space_group": "C2/m", "property": "Bader charges", "method": {"name": "r²SCAN, with Bader's analysis of the density", "program": "our DFT code", "known_error": "In our tests on over 100 crystals, our DFT code's and VASP's mean charges of an element differed by 0.01 e in the median, and by about 0.3 e at most, in perchlorates, where our DFT code's match a calculation with all the electrons."}, "notes": ["Sites are numbered by element in the order of the structure's list, and are given only where an element's atoms differ by 0.05 e or more.", "A Bader charge is not an oxidation state: in a salt it's usually smaller, and in an alloy it also counts how the atoms share the space.", "Our own script averages the atoms' charges, and gives any maximum of the density on a bond between two like atoms of a non-metal or metalloid to those atoms.", "Electrons between the atoms, as in an electride, count as an atom's unless the density has a maximum there.", "The remaining notes are on the crystal's structure and ground state.", "r²SCAN can give a metal moments that are too large, or that the real one lacks, and can choose the wrong order."], "values": {"mean_charges_e": {"La": 0.6, "Co": -1.65, "S": -1.5}, "charges_of_unlike_sites_e": {"La1": 0.25, "La2": 0.87, "La3": 0.5, "La4": 0.78}, "mean_basin_volumes_Å3": {"La": 32.4, "Co": 27.0, "S": 26.5}}, "structure": {"cell": {"a": 19.214, "b": 3.869, "c": 9.183, "beta": 94.99}, "sites": [["La", "4i", 0.1047, 0, 0.5619], ["La", "4i", 0.1535, 0, 0.9626], ["La", "4i", 0.2796, 0, 0.6705], ["La", "4i", 0.4799, 0, 0.7701], ["Co", "4i", 0.3334, 0, 0.2462], ["S", "2a", 0, 0, 0]], "relaxed_in": "r²SCAN", "starting_structure": "a calculated one from the Alexandria database"}, "ground_state": {"method": "r²SCAN", "program": "our DFT code", "energy_above_hull_meV_per_atom": 107, "magnetic_order": "antiferromagnetic"}, "run_times": {"this_property": ["Our DFT code, r²SCAN single point with Bader charges (22 atoms, 140 k-points, spin-polarised): 22 min on 16 vCPUs (Intel Xeon)."]}}